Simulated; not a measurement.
{"formula": "K2ZnBr4", "space_group": "P2_1", "property": "Seebeck coefficient against doping and temperature", "of": {"carriers": "holes"}, "method": {"name": "Boltzmann equation at a constant relaxation time, on r²SCAN's bands with spin–orbit coupling and without rVV10", "program": "The DFT code and BoltzTraP2 26.3.1", "known_error": "In our only tests with gaps over 1 eV in r²SCAN, on three oxides and TiCoSb, whose gaps reach 2.2 eV, it fell short of all 14 measured coefficients, typically by a third."}, "notes": ["BoltzTraP2 interpolated the bands from 169 k-points that symmetry leaves distinct, and misses further points near the edges by about 1 meV.", "Each mass is that of one parabolic band with as many holes and the same conductivity or Seebeck coefficient.", "While one sign of carrier conducts, the coefficient depends on how the relaxation time changes with energy, and not on its length. The second set of values has scattering in proportion to the density of states, which in doped crystals missed measurements by more, nearly always falling short, and sometimes had the wrong sign.", "The highest power factor is sought among the dopings of 10¹⁷ to 10²¹ per cm³ that give the coefficient the carriers' own sign, and leave the Fermi level within 0.5 eV of the gap.", "Doping only moves the Fermi level in the static crystal's bands, which is crude at 10²¹ per cm³. Phonon drag and polarons are left out, and whether the crystal can be so doped or so heated isn't calculated.", "The remaining notes are on the crystal's structure and ground state.", "The gap of a halide in r²SCAN+rVV10 is typically 25 to 35% too narrow, by our tests."], "caution": "Some of these results are doubtful; see the notes after them.", "values": {"net_doping_per_cm3": [1e+18, 1e+19, 1e+20, 1e+21], "seebeck_coefficient_microvolt_per_K": {"300 K": [586, 389, 203, 71], "600 K": [688, 490, 295, 122], "900 K": [737, 539, 342, 153]}, "seebeck_coefficient_with_scattering_by_density_of_states_microvolt_per_K": {"300 K": [510, 314, 135, 19], "600 K": [615, 417, 224, 61], "900 K": [674, 476, 279, 97]}, "seebeck_coefficient_by_axis_microvolt_per_K": {"best conducting": {"300 K": [592, 396, 209, 74], "600 K": [692, 494, 299, 123], "900 K": [738, 540, 342, 151]}, "second": {"300 K": [566, 369, 182, 37], "600 K": [663, 465, 270, 109], "900 K": [727, 528, 332, 155]}, "third": {"300 K": [546, 349, 158, 60], "600 K": [661, 463, 272, 144], "900 K": [748, 550, 356, 190]}}, "conductivity_over_relaxation_time_1e18_per_ohm_m_s": {"300 K": [0.018, 0.18, 1.7, 12], "600 K": [0.013, 0.13, 1.3, 10], "900 K": [0.0098, 0.098, 0.96, 8.0]}, "conductivity_over_relaxation_time_by_axis_1e18_per_ohm_m_s": {"best conducting": {"300 K": [0.045, 0.45, 4.2, 31], "600 K": [0.034, 0.34, 3.3, 27], "900 K": [0.025, 0.25, 2.5, 21]}, "second": {"300 K": [0.0075, 0.074, 0.66, 3.1], "600 K": [0.0044, 0.044, 0.41, 2.7], "900 K": [0.003, 0.03, 0.29, 2.2]}, "third": {"300 K": [0.0031, 0.03, 0.26, 0.92], "600 K": [0.0016, 0.016, 0.15, 0.98], "900 K": [0.0011, 0.011, 0.11, 0.92]}}, "fermi_level_below_the_valence_band_top_eV": {"300 K": [-0.11, -0.05, 0.02, 0.13], "600 K": [-0.29, -0.17, -0.05, 0.11], "900 K": [-0.5, -0.32, -0.14, 0.06]}, "conductivity_mass_in_electron_masses": {"300 K": [1.5, 1.5, 1.6, 2.4], "600 K": [2.1, 2.1, 2.2, 2.8], "900 K": [2.9, 2.9, 2.9, 3.5]}, "seebeck_mass_in_electron_masses": {"300 K": [2.1, 2.1, 2.1, 2.4], "600 K": [2.3, 2.3, 2.3, 2.3], "900 K": [2.2, 2.2, 2.2, 2.1]}, "highest_power_factor_over_relaxation_time_1e10_W_per_m_K2_s": {"300 K": 7.7, "600 K": 16, "900 K": 19}, "doping_at_that_power_factor_per_cm3": {"300 K": 2e+20, "600 K": 5e+20, "900 K": 7e+20}, "seebeck_coefficient_at_that_power_factor_microvolt_per_K": {"300 K": 150, "600 K": 167, "900 K": 183}, "gap_of_these_bands_eV": 4.32}, "structure": {"cell": {"a": 7.167, "b": 7.399, "c": 8.934, "beta": 108.71}, "sites": [["K", "2a", 0.2124, 0, 0.05], ["K", "2a", 0.2704, -0.0021, 0.571], ["Zn", "2a", 0.2189, 0.5308, 0.7961], ["Br", "2a", 0.0181, 0.2634, 0.7427], ["Br", "2a", 0.0241, 0.2702, 0.2703], ["Br", "2a", 0.4006, 0.5582, 0.073], ["Br", "2a", 0.419, 0.5506, 0.6272]], "relaxed_in": "r²SCAN+rVV10", "starting_structure": "a measured one from the Crystallography Open Database"}, "ground_state": {"method": "r²SCAN+rVV10", "program": "dft", "energy_above_hull_meV_per_atom": 0, "magnetic_order": "none"}, "notes_on_the_results": {"notes": ["The bands have a gap of 4.32 eV, against a gap of 4.42 eV without spin–orbit coupling.", "Within 0.3 eV of their top, the valence bands have maxima at Γ (one valley), at the zone-boundary point k = (0, 0, 0.5) (one valley, 0.15 eV lower) and at Γ (one valley, 0.21 eV lower). Here k is in the reciprocal axes of the conventional cell. Valleys with a barrier of under 15 meV between them count as one.", "The values without an axis are for grains of all orientations side by side. In so low a symmetry the axes are the conductivity's principal ones, which are found anew at each doping and temperature. It can conduct under 5% as well along the third as it does at best, so the coefficient there is of little use."]}, "run_times": {"this_property": ["r²SCAN single point (14 atoms, 24 k-points): 12 s on 4 vCPUs (AMD EPYC).", "r²SCAN single point (14 atoms, 90 k-points): 12 s on 16 vCPUs (AMD EPYC).", "r²SCAN single point with band energies (14 atoms, 24 k-points, bands at 73 k-points): 16 s on 16 vCPUs (AMD EPYC).", "r²SCAN single point with band energies (14 atoms, 24 k-points, bands at 5 k-points): 26 s on 4 vCPUs (Intel Xeon).", "r²SCAN+SOC single point with band energies, 3 runs (14 atoms, 24 k-points): from 39 s (bands at 32 k-points) to 87 s (bands at 106 k-points) on 16 vCPUs (AMD EPYC), summing to 2.8 min.", "BoltzTraP2, band interpolation and Boltzmann transport (14 atoms, 32 bands, 169 irreducible k-points): 7 s on 4 vCPUs (AMD EPYC).", "BoltzTraP2, band interpolation and search for valleys (14 atoms, 32 bands, 169 irreducible k-points): 3 s on 4 vCPUs (AMD EPYC).", "Together these used 55 vCPU-minutes."]}}